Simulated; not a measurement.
{"formula": "Tl2ZnBr4", "space_group": "P2_1/m", "property": "orbital make-up of the electronic states", "method": {"name": "r²SCAN+rVV10, with Löwdin's projections of the states", "program": "our DFT code", "known_error": "In our tests on 61 crystals, our DFT code and VASP agreed within 0.05 eV on a centre and 1 point on a share nine times in ten, but another choice of orbitals often changes a share by 10 to 60% of itself, and typically moves a centre by 0.1 eV, or by 0.3 for an early metal's d and 0.7 for a metal's p."}, "notes": ["Our DFT code projects the states on free atoms' orbitals, made orthogonal by Löwdin's method, and our own script averages over energy, so counts and shares are approximate.", "A shell's centre is the mean energy of the middle 80% of its filled states, over all its element's atoms, and its marks are the means around their 10% and 90% points. Its count includes its share of the bonds, so a formally empty shell has one too.", "In our tests against measurement (in arXiv:1505.05245 and arXiv:2007.11150), r²SCAN put the d states of Zn and Cd 1.6 to 3.2 eV too high.", "Energies are from the valence-band top, and states are counted down to −17 eV. A shell may have gaps between its marks, so its centre is a mean and needn't be a level. Weight in a distant band can pull a mark far out, and the centre too.", "The shares of the highest filled and the lowest empty state are means over any states that are degenerate with them. Those within 0.3 eV can differ, since a flatter band nearby can outweigh that state.", "The rest of the states lies in shells that aren't named, such as most elements' outer s, or in no orbital, as between the atoms. Most metals' empty p shells aren't projected on, so their neighbours' counts and shares take in part of that weight.", "These states are calculated without spin–orbit coupling, which would split Br 4p and Tl 6p.", "The remaining notes are on the crystal's structure and ground state.", "Without spin–orbit coupling, the gap in r²SCAN+rVV10 of a halide of Tl or Pb is typically about 10% too narrow.", "With spin–orbit coupling a gap in r²SCAN+rVV10 is usually too narrow, so it needn't be nearer the real one than the gap without."], "values": {"filled_shells": {"Tl 6s": {"electrons_per_atom": 2.0, "centre_eV": -3.35, "lower_mark_eV": -4.6, "upper_mark_eV": -0.4}, "Tl 6p": {"electrons_per_atom": 0.8, "centre_eV": null, "lower_mark_eV": null, "upper_mark_eV": -1.0}, "Zn 3d": {"electrons_per_atom": 10.0, "centre_eV": -5.7, "lower_mark_eV": -5.8, "upper_mark_eV": -5.0}, "Br 4p": {"electrons_per_atom": 5.5, "centre_eV": -1.58, "lower_mark_eV": -3.9, "upper_mark_eV": -0.5}}, "shares_within_0.3_eV_of_the_valence_band_top_percent": {"Br 4p": 73, "Tl 6s": 24, "Tl 6p": 1, "Zn 3d": 1, "the rest": 1}, "shares_within_0.3_eV_of_the_conduction_band_bottom_percent": {"Tl 6p": 78, "Br 4p": 7, "the rest": 15}, "shares_of_the_highest_filled_state_percent": {"Br 4p": 73, "Tl 6s": 25, "Tl 6p": 1, "Zn 3d": 1, "the rest": 1}, "shares_of_the_lowest_empty_state_percent": {"Tl 6p": 85, "Br 4p": 4, "the rest": 11}}, "structure": {"cell": {"a": 6.902, "b": 7.271, "c": 9.389, "beta": 109.89}, "sites": [["Tl", "2e", 0.1953, 0.25, 0.0359], ["Tl", "2e", 0.2916, 0.25, 0.5858], ["Zn", "2e", 0.799, 0.25, 0.2169], ["Br", "2e", 0.5706, 0.25, 0.3583], ["Br", "2e", 0.6269, 0.25, 0.9463], ["Br", "4f", -0.0295, 0.0082, 0.7146]], "relaxed_in": "r²SCAN+rVV10", "starting_structure": "a calculated one from the Open Quantum Materials Database"}, "ground_state": {"method": "r²SCAN+rVV10", "program": "our DFT code", "energy_above_hull_meV_per_atom": 0, "magnetic_order": "none"}, "notes_on_the_results": {"notes": ["Part of Tl 6p lies far down, among the s bands, which pull its lower mark down to −14.1 eV, and can pull its centre too, which comes out at −4.16 eV, so neither is given as a value."]}, "run_times": {"this_property": ["Our DFT code, r²SCAN+rVV10 single point with density of states (14 atoms, 48 k-points, 504-point k-mesh for the density of states): 72 s on 16 vCPUs (Intel Xeon)."]}}